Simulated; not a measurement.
{"material": "amorphous Sn₅₉Al₂₂W₁₉ oxide", "nominal_atomic_percent": {"Al": 7.14, "O": 67.53, "Sn": 19.16, "W": 6.17}, "how_its_cells_were_made": "The learned potential PET-MAD-S 1.6 cooled 6 melts of about 99 atoms (starting temperature 3100 to 3800 K) at 69 to 83 K/ps, with its pressure corrected to DFT's, to 45% of their starting temperature, and then to 300 K in a few ps. VASP, in r²SCAN+rVV10 without spin, then relaxed each glass's atoms and volume at 0 K. Springs kept the hot anions from pairing. So fast a quench leaves more disorder than a real glass has, and the composition may really crystallise or unmix.", "cell": "Number 4 of 6. One cell's values scatter about the glass's.", "atoms_in_the_cell": {"Al": 6, "O": 68, "Sn": 19, "W": 7}, "structure": {"method": "A learned potential's quench, last relaxed in r²SCAN+rVV10 by our DFT code.", "cubic_cell_side_angstrom": 10.976, "positions_angstrom": {"Al": [[4.86, 9.91, 3.51], [9.37, 8.69, 0.14], [9.02, 3.59, 4.45], [6.82, 10.42, 6.21], [6.37, 8.16, 0.95], [6.06, 7.32, 7.34]], "O": [[4.81, 3.08, 2.85], [1.42, 7.08, 3.86], [5.82, 6.5, 1.02], [5.21, 0.73, 3.52], [2.99, 6.88, 10.47], [5.89, 8.32, 10.29], [10.58, 1.8, 1.06], [1.55, 2.2, 2.95], [4.34, 3.09, 6.19], [8.51, 0.02, 6.06], [6.36, 0.1, 9.25], [8.07, 4.49, 10.37], [9.39, 0.19, 8.6], [10.47, 8.5, 6.6], [7.76, 2.56, 7.65], [1.72, 3.89, 10.27], [1.65, 4.03, 4.88], [3.62, 1.61, 8.86], [3.65, 4.54, 8.33], [10.22, 2.78, 8.83], [8.91, 8.2, 9.54], [3.36, 10.39, 7.64], [3.79, 5.74, 2.98], [1.16, 9.54, 4.6], [3.33, 10.5, 2.55], [5.71, 0.86, 6.48], [2.18, 7.98, 1.57], [5.82, 2.99, 9.45], [7.44, 2.62, 4.48], [8.03, 8.58, 1.26], [8.04, 0.45, 2.5], [5.74, 1.26, 0.81], [0.28, 0.6, 6.5], [0.53, 6.52, 9.62], [3.02, 2.29, 0.83], [4.51, 4.66, 0.06], [6.3, 9.18, 7.36], [10.5, 4.31, 0.32], [9.37, 3.56, 2.72], [1.11, 1.14, 9.98], [1.15, 4.96, 7.49], [2.82, 1.09, 4.87], [6.78, 4.65, 6.54], [10.52, 0.87, 4.09], [7.81, 7.1, 6.77], [1.32, 9.17, 9.82], [3.65, 8.71, 4.0], [6.37, 6.03, 8.73], [9.47, 5.45, 8.21], [9.59, 9.52, 3.56], [0.98, 10.22, 2.08], [5.65, 6.85, 5.69], [7.73, 7.55, 3.92], [1.99, 2.57, 6.88], [5.83, 9.21, 2.22], [3.9, 10.11, 10.39], [7.01, 3.56, 1.57], [8.25, 1.81, 10.68], [4.5, 7.59, 8.28], [6.37, 9.79, 4.64], [1.4, 4.79, 2.32], [9.76, 10.4, 0.41], [6.38, 5.19, 3.68], [10.09, 2.89, 5.69], [10.77, 7.81, 0.75], [8.79, 5.23, 4.98], [3.13, 5.69, 5.62], [8.6, 5.97, 1.64]], "Sn": [[6.62, 1.89, 2.71], [5.01, 9.48, 8.88], [9.56, 1.57, 7.2], [1.13, 3.12, 1.15], [0.09, 4.58, 9.23], [9.43, 7.48, 7.85], [7.67, 9.42, 3.12], [4.89, 6.48, 10.03], [6.32, 2.78, 6.15], [3.63, 1.22, 6.73], [10.2, 0.18, 2.28], [7.65, 4.53, 8.4], [10.13, 1.03, 10.18], [3.6, 3.23, 9.99], [3.43, 1.53, 2.79], [10.35, 10.09, 5.4], [2.44, 10.9, 9.43], [5.32, 4.82, 1.97], [0.96, 2.02, 5.01]], "W": [[1.37, 7.68, 10.8], [6.56, 1.54, 10.24], [2.22, 5.52, 3.77], [2.06, 9.09, 3.1], [8.77, 4.38, 1.12], [2.68, 4.38, 6.78], [7.19, 6.2, 4.93]]}}, "density": {"method": "The volume that VASP's r²SCAN+rVV10 gave after the learned potential's quench.", "known_error": "It was 4% from the measured density (root mean square) in 45 oxide glasses and dense films.", "g_per_cm3": 6.02}, "thermal_conductivity": {"method": "Calculated by the harmonic theory of Allen and Feldman, in r²SCAN+rVV10 without spin, by our plane-wave PAW DFT code. That relaxed the cell's atoms again at its volume, to 0.003 eV/Å, and found its force constants by perturbation theory, at 500 eV and Γ. They were interpolated to 4×4×4 wavevectors, with the long-ranged forces of the Born charges. A mode's diffusivity sums its couplings to the others by the heat flux, and we gave that sum's delta function a Gaussian's standard deviation of 1.2 meV, which is four spacings of the lower half of the modes. The modes have Bose–Einstein statistics, and the structure is frozen at every temperature. Anharmonicity, the long free paths of sound waves, any electrons' heat and a film's interfaces are left out.", "known_error": "It usually reads low, and it failed its check on films. For about 55 bulk oxide glasses at room temperature, it gave a median 0.8 of the measured value, and 0.65 to 1.1 for eight in ten. About a quarter of those were measured as diffusivities, which we multiplied by our own heat capacities. For 19 oxide and nitride films the median was 0.8 too, but that range was 0.5 to 1.6, and it predicted the changes between one laboratory's films no better than assuming none. In–Zn and In–Ga–Zn oxides read 0.45 to 0.75, and no oxide of Hf or Zr could be checked. Other temperatures are nearly unchecked, and the cold values can be much lower still, as Si₃N₄'s was at 100 K.", "at_300_k_w_per_m_k": 0.665, "along_x_y_and_z_at_300_k_w_per_m_k": [0.655, 0.647, 0.693], "by_temperature_w_per_m_k": {"100 K": 0.361, "150 K": 0.479, "200 K": 0.561, "250 K": 0.621, "300 K": 0.665, "400 K": 0.722, "500 K": 0.755, "600 K": 0.776}}, "dielectric_response": {"method": "Perturbation theory in r²SCAN+rVV10 by our DFT code, on a shifted 2×2×2 mesh, with the ions' part from the harmonic modes at Γ. One soft mode can dominate that part in a cell.", "known_error": "These weren't themselves checked against measurements. In 356 oxide cells both constants were a median 2% above those of a method in VASP, whose static constant erred by about 25% against measured oxides. That one was 1.6 to 1.8 times too high for five of nine films with much La or Zr, and only 0.4 to 0.6 of the four highest measured constants, those of Nb₂O₅, SrTa₂O₆, LaLuO₃ and a bismuth borate.", "electronic_dielectric_constant": 3.82, "static_dielectric_constant": 12.3, "mean_born_charges_e": {"Al": 2.97, "O": -2.0, "Sn": 4.22, "W": 5.42}}, "run_times": ["r²SCAN+rVV10 relaxation, perturbation theory with a field and Allen–Feldman sums in our DFT code (100 atoms): 548 s on 16 vCPUs (AMD EPYC)."]}